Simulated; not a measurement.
{"formula": "Cs2MgU2S6", "space_group": "C2/m", "property": "magnetic ground state among collinear orders", "method": {"name": "r²SCAN+rVV10", "program": "dft", "known_error": "On compounds of Ce, Yb and the actinides in our tests, it told rightly whether a magnet has a net moment or is an antiferromagnet in 29 of 41, and gave moments to 30 of 43 that have no magnetic order. Its competing phases and elements may have used any of our builds. Put on one zero, their energies agreed within 0.13 meV per atom in nine of ten, but about one magnetic run in fifty ended in another state."}, "notes": ["The moments are spins alone, and a site's is that within a sphere whose radius is about 0.4 of its atom's shortest bond.", "A label such as S1 counts that element's sites, in the structure's order.", "The values with spin–orbit coupling rest on a further run, with no atom moved and the spins started along c. All the others leave it out. A small change in an actinide's spin doesn't show that the coupling matters little.", "The polarisation is averaged over about 0.1 eV.", "A partly filled 5f shell has several states in r²SCAN, and a calculation can end in one that is up to 0.1 eV per atom above the lowest, with another gap and another ranking of the magnetic orders.", "The moments on uranium are the spins alone, without the orbital moment, which opposes the spin and is usually as large or larger. The real moments on uranium, and their order, may be quite different, or they may vanish.", "r²SCAN+rVV10 can give a metal moments that are too large, or that the real one lacks, and can choose the wrong order."], "caution": "Some of these results are doubtful; see the notes after them.", "structure": {"cell": {"a": 6.86, "b": 11.878, "c": 8.47, "beta": 105.4}, "sites": [["Cs", "4g", 0, 0.1641, 0], ["Mg", "2c", 0, 0, 0.5], ["U", "4h", 0, 0.3341, 0.5], ["S", "4i", 0.2713, 0, 0.3262], ["S", "8j", 0.2243, 0.1673, 0.6774]], "relaxed_in": "r²SCAN+rVV10", "starting_structure": "a calculated one from the Alexandria database"}, "values": {"magnetic_order": "ferromagnetic", "kind_of_order_is_decided_in_this_method": false, "net_moment_μB_per_formula_unit": 4.0, "magnetisation_T": 0.14, "site_moments_μB": {"U": 1.92, "S1": -0.06, "S2": -0.07}, "spin_polarisation_at_fermi_level_percent": 100, "whole_band_gap_of_the_insulating_spin_eV": 3.25, "with_spin_orbit": {"sizes_of_spin_moments_μB": {"U": 1.78}, "net_spin_moment_μB_per_formula_unit": 3.76}, "without_it_on_the_same_k_points": {"sizes_of_spin_moments_μB": {"U": 1.92}, "net_spin_moment_μB_per_formula_unit": 4.0}, "list_of_orders": [{"order": "parallel spins", "energy_meV_per_magnetic_atom": 0}, {"order": "spins opposed in none of the U–U pairs at 3.94 Å, none at 3.97 Å and all at 8.47 Å", "energy_meV_per_magnetic_atom": 0.0}, {"order": "spins opposed in none of the U–U pairs at 3.94 Å, half at 3.97 Å and all at 8.47 Å", "energy_meV_per_magnetic_atom": 13.4}, {"order": "spins opposed in none of the U–U pairs at 3.94 Å, half at 3.97 Å and none at 8.47 Å", "energy_meV_per_magnetic_atom": 13.6}, {"order": "spins opposed in all of the U–U pairs at 3.94 Å, none at 3.97 Å and none at 8.47 Å", "energy_meV_per_magnetic_atom": 23}]}, "ground_state": {"method": "r²SCAN+rVV10", "program": "dft", "energy_above_hull_meV_per_atom": 26}, "notes_on_the_results": {"notes": ["By their coarse meshes of k-points, the list's energies can be several meV off.", "The magnetic order is undecided, since the lowest states are too close to rank with confidence. One of them has opposed spins and no net moment, and the values are for another.", "This is the lowest state found from 14 collinear starts. The list's distances and energies, per U, are from rougher runs with fewer k-points, on the structure relaxed from parallel spins. With the full k-points, and relaxed only where that promised a gain, the best other state lies within 0.1 meV per U of it. The list leaves out further states, from +18.0 up.", "It is a half-metal, with its gap in the minority spin. r²SCAN puts the filled 5f levels of uranium too high and the empty ones too low, which can close a gap, and then makes its magnetic order and spin polarisation unreliable.", "The ground state's bands, in r²SCAN+rVV10, touch or overlap only slightly, and that functional can close a real gap."]}}